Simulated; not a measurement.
{"formula": "Sc2TiRh5B2", "space_group": "P4/mbm", "property": "Bader charges", "method": {"name": "r²SCAN, with Bader's analysis of the density", "program": "our DFT code", "known_error": "In our tests on over 100 crystals, our DFT code's and VASP's mean charges of an element differed by 0.01 e in the median, and by about 0.3 e at most, in perchlorates, where our DFT code's match a calculation with all the electrons."}, "notes": ["Sites are numbered by element in the order of the structure's list, and are given only where an element's atoms differ by 0.05 e or more.", "A Bader charge is not an oxidation state: in a salt it's usually smaller, and in an alloy it also counts how the atoms share the space.", "Our own script averages the atoms' charges, and gives any maximum of the density on a bond between two like atoms of a non-metal or metalloid to those atoms.", "Electrons between the atoms, as in an electride, count as an atom's unless the density has a maximum there."], "values": {"mean_charges_e": {"Sc": 1.66, "Ti": 1.48, "Rh": -0.9, "B": -0.15}, "charges_of_unlike_sites_e": {"Rh1": -0.61, "Rh2": -0.97}, "mean_basin_volumes_Å3": {"Sc": 9.8, "Ti": 9.4, "Rh": 17.9, "B": 7.7}}, "structure": {"cell": {"a": 9.279, "c": 3.109}, "sites": [["Sc", "4g", 0.1743, 0.6743, 0], ["Ti", "2a", 0, 0, 0], ["Rh", "2c", 0, 0.5, 0.5], ["Rh", "8j", 0.0712, 0.2175, 0.5], ["B", "4g", 0.3773, 0.8773, 0]], "relaxed_in": "r²SCAN", "starting_structure": "a calculated one from the Materials Cloud three-dimensional crystals database, as copied in the data set Massive Atomic Diversity"}, "ground_state": {"method": "r²SCAN", "program": "our DFT code", "energy_above_hull_meV_per_atom": 0, "magnetic_order": "none"}, "run_times": {"this_property": ["Our DFT code, r²SCAN single point with Bader charges (20 atoms, 324 k-points): 15 s on 16 vCPUs (AMD EPYC)."]}}